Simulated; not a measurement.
{"step": "SiH2I2* → SiH2I* + I*", "covered_by": "Si*, 20 in the cell, or 12.6 a nm²", "face": "MnP-type RhSi(011)", "about": "Part of a network of reactions for the thermal atomic layer deposition of RhSi on itself. The slab was cut from the crystal at rev-vdW-DF2's lattice (a = 5.570, b = 3.107, c = 6.393 Å), and is 7.0 Å thick, with its lowest 50% of atoms held and Si outermost. In rev-vdW-DF2 it had the lowest surface energy of 38 endings of 9 low-index faces that aren't polar, each in its smallest cell, at chemical potentials midway between those of the film's equilibria with its two neighbouring solids. In rev-vdW-DF2's tests of this slab with Cl, CO and an adatom, a finer k-mesh than the energies' moved an energy of adsorption by up to 0.02 eV (1.2%), and more held layers by 0.05 eV (3.8%), where the percentages are of those energies' mean size. The film is taken to be this form of the crystal, though it may grow in another, or be amorphous.", "method": "Plane-wave PAW DFT in our DFT code. rev-vdW-DF2 made the structures and vibrations, from starts that learned potentials proposed, and r²SCAN+rVV10, optB88-vdW and RPBE are single points on those structures. optB88-vdW is close kin to rev-vdW-DF2, so their agreement shows little. RPBE has no dispersion, so it binds large fragments too weakly, to the slab and to each other. A star marks what is adsorbed. Energies are electronic, with no zero-point energy unless they say so. PET-MAD ran with D3 dispersion. The slab is Rh48Si48, with its lowest 48 atoms held, in a cell of 1.58 nm² by 25 Å, with a dipole correction. Its k-mesh is 2×2 shifted for structures and 2×2 shifted for energies, which are extrapolated from a Gaussian smearing of 0.2 eV. Each energy had a search for lower electronic states. rev-vdW-DF2's also tested for a magnet, and the other methods have spin only where it found one. In a bond or a structure the slab's atoms are marked (s) and the layer's (l), and z is from the slab's highest atom under the layer alone. Atoms count as bonded within 1.22 times the sum of their covalent radii plus 0.1 Å, and hollows of different stacking aren't told apart. Wavenumbers are with the slab held still, so by the reduced mass the stretch of a bond to one of its atoms is too low, by up to about half where that atom is much the lighter. The layer is held still too, so the stretch of a heavy atom's bond to one of its light atoms can be several times too low. The layer serves as the surface. Its atoms stay near their places in the lowest arrangement found in which all touch the slab, and none of the slab's moves by over about 1.8 Å. Each energy is taken against that layer alone. Whatever the equation names is added to the whole layer. Whether such a layer would form, or last at a process's temperature, isn't tested here. Each reactant and product is at its lowest found, in a cell of its own with the whole layer. But SiH2I2* was sought by landing the free molecule, so a lower form may lie behind a barrier. A path may pass through such a form, and the values still count from the given one.", "the_layer_alone_in_rev-vdW-DF2": {"copies_by_their_bonds": {"Si to 2 Rh and 1 Si": 8, "Si to 1 Rh and 1 Si": 7, "Si to 1 Si": 3, "Si to 2 Rh": 1, "Si to 1 Rh and 2 Si": 1}, "contacts_of_bonding_length_between_copies": {"Si–Si": 27}}, "search": "The learned potential PET-MAD began 18 scans and 40 guesses with the bonds half made, and refined the lowest. DFT tried 3 of its lowest paths, and a lower one may exist. Moves between sites are taken to be faster than the step.", "known_errors": ["Against 15 barriers of small molecules on Ru, Rh, Ir and NiAl, derived from measurements (three are those of functionals that match molecular beams, one of them RPBE), the mean absolute error was 0.41 eV (46% of the mean size) in rev-vdW-DF2, 0.50 (55%) in r²SCAN+rVV10, 0.35 (39%) in optB88-vdW and 0.16 (18%) in RPBE. On average rev-vdW-DF2 put the 7 from the gas 0.56 eV (77%) too low, the 5 splittings on the surface 0.29 eV (31%) too low and the 3 recombinations 0.28 eV (22%) too high. In rev-vdW-DF2, 29 differences between them of over 0.2 eV (0.87 on average) were 58% off, and 86% had the right sign. So rev-vdW-DF2 missed our pass mark (0.2 eV and 25%, with differences under 50% off and 85% right in sign). RPBE met it. Trends between faces are barely tested. No measured case had a halogen, a precursor or a large ligand, or was on Mo or a silicide.", "That check is of clean faces. Among spectators only two values were checked, water's binding among O on Ru and CO's barrier to burning among O on Rh (with 0.44 of a layer, against the measured 0.5), and the mean absolute error was 0.18 eV (20% of the mean size) in rev-vdW-DF2, 0.33 (37%) in r²SCAN+rVV10, 0.18 (21%) in optB88-vdW and 0.27 (30%) in RPBE. These are too few for a pass.", "A lower arrangement may exist. A fragment that is no step's reactant has seldom had such a start.", "Of 161 random states and tops on covered faces, a search twice as long from another seed found one lower by over 0.1 eV for 29 (18%), by 1.12 eV at most, and only a higher one for 25. It found one for 1 of the 2 that had none.", "In 14 random cases with no spin in the narrower cells, VASP's r²SCAN+rVV10 gave the saddles' heights over their two ends within 0.008 eV of this program's on average (1.0% of their mean size), and 0.04 eV at worst."], "outcome": "The top is a saddle that was converged on DFT's forces, with a negative curvature along its mode. DFT relaxations from its two sides gave the structures before and after it. Those could stop at 0.05 eV/Å, so either may be a shelf and no true minimum.", "top_above_the_reactants_eV": {"covered": {"rev-vdW-DF2": 0.24, "r²SCAN+rVV10": 0.27, "optB88-vdW": 0.3, "RPBE": 0.27, "range": "0.06 eV, 22% of their mean size (0.06 eV without RPBE)"}, "clean": {"rev-vdW-DF2": 0.47, "r²SCAN+rVV10": 0.56, "optB88-vdW": 0.48, "RPBE": 0.63}}, "top_above_the_free_molecule_eV": {"covered": {"rev-vdW-DF2": -0.4, "r²SCAN+rVV10": -0.39, "optB88-vdW": -0.45, "RPBE": 0.56, "range": "1.01 eV, 224% of their mean size (0.06 eV without RPBE)", "signs": "differ, but only by RPBE's"}, "clean": {"rev-vdW-DF2": -0.3, "r²SCAN+rVV10": -0.27, "optB88-vdW": -0.35, "RPBE": 0.92}}, "top_above_the_products_eV": {"covered": {"rev-vdW-DF2": 1.23, "r²SCAN+rVV10": 1.44, "optB88-vdW": 1.27, "RPBE": 1.28, "range": "0.21 eV, 16% of their mean size (0.21 eV without RPBE)"}, "clean": {"rev-vdW-DF2": 2.12, "r²SCAN+rVV10": 2.31, "optB88-vdW": 1.98, "RPBE": 2.02}}, "reaction_energy_eV": {"covered": {"rev-vdW-DF2": -0.99, "r²SCAN+rVV10": -1.16, "optB88-vdW": -0.97, "RPBE": -1.01, "range": "0.19 eV, 18% of their mean size (0.19 eV without RPBE)", "signs": "agree"}, "clean": {"rev-vdW-DF2": -1.65, "r²SCAN+rVV10": -1.75, "optB88-vdW": -1.5, "RPBE": -1.39}}, "rise_of_the_top_from_the_clean_face_eV": {"rev-vdW-DF2": -0.09, "r²SCAN+rVV10": -0.11, "optB88-vdW": -0.11, "RPBE": -0.35, "range": "0.26 eV, 158% of their mean size (0.02 eV without RPBE)", "signs": "agree"}, "rates": {"about": "By transition-state theory, at kT/h over the highest in free energy of the top and the two sides, with no tunnelling, diffusion or count of equivalent paths. Where two fragments meet, a constant is per site, and is to be multiplied by both coverages. The adsorbate's atoms vibrate harmonically on a rigid slab, with imaginary modes and those under 50 cm⁻¹ raised to that, which understates the entropy of what is loosely bound. They leave out the layer's own vibrations and the entropy of its arrangements.", "°C": [200, 300, 400], "forward": {"rev-vdW-DF2_zero_point_change_to_the_top_eV": -0.03, "rev-vdW-DF2_prefactor_over_the_top_at_300_°C_per_s": "1.5e+12", "log10_rate_constant_per_s": {"rev-vdW-DF2": [9.8, 10.3, 10.6], "r²SCAN+rVV10": [9.6, 10.0, 10.4], "optB88-vdW": [9.3, 9.8, 10.2], "RPBE": [9.6, 10.1, 10.4], "range": [0.5, 0.5, 0.4], "range_without_RPBE": [0.5, 0.5, 0.4]}}, "backward": {"rev-vdW-DF2_zero_point_change_to_the_top_eV": -0.01, "rev-vdW-DF2_prefactor_over_the_top_at_300_°C_per_s": "2.1e+12", "log10_rate_constant_per_s": {"rev-vdW-DF2": [-0.7, 1.6, 3.2], "r²SCAN+rVV10": [-2.8, -0.2, 1.7], "optB88-vdW": [-1.1, 1.3, 2.9], "RPBE": [-1.1, 1.2, 2.9], "range": [2.1, 1.8, 1.5], "range_without_RPBE": [2.1, 1.8, 1.5]}}, "from_the_gas": {"about": "Of an ideal gas that is trapped at every collision, and then either leaves or takes this step, on 15 sites a nm².", "collisions_per_site_and_s_at_10_Pa": [4800.0, 4400.0, 4000.0], "log10_chance_per_collision": {"rev-vdW-DF2": [-0.7, -1.2, -1.6], "r²SCAN+rVV10": [-0.8, -1.3, -1.7], "optB88-vdW": [-0.3, -0.8, -1.2], "RPBE": [-10.8, -9.6, -8.7], "range": [10.5, 8.8, 7.5], "range_without_RPBE": [0.5, 0.5, 0.5]}}}, "in_rev-vdW-DF2": {"apart": {"SiH2I2*": "no bond to the slab", "I*": "I to 1 Si", "SiH2I*": "Si to 1 Si"}, "along_the_path": {"before": {"eV_against_the_top_on_the_structures_mesh": -0.16, "parting_I1–Si2_Å": 2.47, "bonded": "no bond to the slab"}, "top": {"eV_against_the_top_on_the_structures_mesh": 0.0, "parting_I1–Si2_Å": 2.63, "bonded": "Si to 1 Si"}, "after": {"eV_against_the_top_on_the_structures_mesh": -0.97, "parting_I1–Si2_Å": 4.33, "bonded": "I to 1 Si; Si to 1 Si"}}, "at_the_top": {"bonds_to_the_slab_Å": {"Si2–Si(l)": [2.72]}, "own_bonds_Å": {"I1–Si2": 2.63, "Si2–H3": 1.5, "Si2–H4": 1.49, "Si2–I5": 2.46}, "bader_charge_e": -0.1, "bader_charges_e": {"I1": -0.43, "Si2": 2.03, "H3": -0.61, "H4": -0.62, "I5": -0.48}, "work_function_eV": {"the_layer_alone": 4.66, "with_it": 4.79}, "wavenumbers_cm-1": "83i 14 16 33 47 68 126 153 326 481 646 712 773 1998 2171", "structure_Å": "I1 0.00 0.00 4.56; Si2 -0.10 -2.42 3.53; H3 0.61 -1.93 2.31; H4 -1.57 -2.63 3.61; I5 1.17 -3.79 5.14; Si(l) 0.06 -4.37 1.64"}}, "notes": ["SiH2I2* is bound differently on the clean face (I to 1 Rh), so the two faces' values are of unlike states.", "SiH2I2* is taken as it lands from the gas, with no full bond from its Si to the slab. A form with one may be much lower, and may be the one in which it lands on another face.", "In RPBE the reactant lies above the free molecule at this structure, so barriers and rates from that state mean little there."], "doubts": ["Some of these results are doubtful; see the notes after them."], "notes_on_the_results": {"doubts": ["In rev-vdW-DF2 1 of 5 starts of SiH2I2* on the clean face didn't stay as they were. The lowest of those became SiHI2* + H*, 0.65 eV below the given state, which may be short-lived.", "On PET-MAD 15 of 112 starts of SiH2I2* on the clean face broke up, so it may split as it lands. Its state is only the lowest that stayed whole."]}, "run_times": ["a search for a fragment's layers with the learned potential PET-MAD (132 atoms): 6,828 s on 16 vCPUs (AMD EPYC).", "anneals by molecular dynamics, and relaxations with a learned potential, and not DFT (116 atoms): 104 s on one shared H100.", "relaxations with a learned potential, and not DFT (116 atoms): 1 s on one shared H100.", "rev-vdW-DF2 relaxation of a slab in our DFT code, 4 runs (116 atoms): 104 to 206 s each on 16 vCPUs (AMD EPYC).", "rev-vdW-DF2 single point on a slab in our DFT code, with a search for lower electronic states, 4 runs (116 to 121 atoms): 42 to 453 s each on 16 vCPUs (AMD EPYC, Intel Xeon).", "a search for a fragment's poses with the learned potential PET-MAD (121 atoms): 735 s on 16 vCPUs (Intel Xeon).", "a search for a step's saddles with the learned potential PET-MAD (121 atoms): 1,198 s on 16 vCPUs (Intel Xeon).", "rev-vdW-DF2 search for a saddle and its ends in our DFT code, with the learned potential PET-MAD choosing the steps (121 atoms): 1,255 s on 16 vCPUs (AMD EPYC).", "r²SCAN+rVV10 single point on a slab in our DFT code, with a search for lower electronic states, 2 runs (116 to 121 atoms): 169 to 243 s each on 16 vCPUs (AMD EPYC).", "optB88-vdW single point on a slab in our DFT code, with a search for lower electronic states, 2 runs (116 to 121 atoms): 47 to 49 s each on 16 vCPUs (AMD EPYC).", "RPBE single point on a slab in our DFT code, with a search for lower electronic states, 2 runs (116 to 121 atoms): 36 to 45 s each on 16 vCPUs (AMD EPYC, Intel Xeon).", "rev-vdW-DF2 force constants of an adsorbate by finite differences in our DFT code (121 atoms): 675 s on 16 vCPUs (AMD EPYC)."]}